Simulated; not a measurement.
{"title": "A matched pair for the selective deposition of Ni: NiCp₂, with SiMe₃(NMe₂) as the inhibitor, on Ru(0001) and on SiO₂", "precursor": "NiCp₂ [bis(cyclopentadienyl)nickel]", "inhibitor": "SiMe₃(NMe₂) [(dimethylamino)trimethylsilane]", "co-reactant": "H₂ [hydrogen]", "series": ["Selective deposition: NiCp₂ [bis(cyclopentadienyl)nickel], after SiMe₃(NMe₂) [(dimethylamino)trimethylsilane], on two surfaces. The first is each member in turn, and the second is amorphous SiO₂ with 4.1 OH per nm²", "Selective deposition: each precursor, after SiMe₃(NMe₂) [(dimethylamino)trimethylsilane], on two surfaces. The first is bare Ru(0001), and the second is amorphous SiO₂ with 4.1 OH per nm²"], "method": "Plane-wave PAW DFT, on periodic slabs. Learned potentials quenched any glass and proposed the poses and paths, and r²SCAN+rVV10 refined the lowest, so it gives the structures, bond lengths and charges. The other functionals' energies are single points on those structures, with hybrids only where the slab has a gap. A lower pose or path may exist, and only a few sorts of first reaction were searched. On a layer those were up to three sorts at what is left of the surface, and one attack on the inhibitor.", "known_errors": "Such calculations failed our test of whether they predict a measured selectivity. A kinetic rule, which we fixed beforehand, turned their energies into a call of growth on one surface, on the other, or with no selectivity. It was right for 22 of 50 published cases (44%), where always saying “no selectivity” is right for 25. Of the 25 selective cases it got 6 and had 3 backwards, and it called 9 of the other 25 selective. Where all the functionals agreed it was right for 19 of 38. On 24 further cases it got 11, as does that same guess. This tests the slabs, the energies and that rule together, and says nothing of any one energy's accuracy. The simpler comparisons of rates that are given here weren't tested themselves, and neither they nor the methods' agreement should be read as a forecast of whether or where a film grows. Each surface is one small, ideal patch, which is taken to stay as it is. A rate is that of the most reactive site that was found, however scarce, so a face with few such sites can seem as reactive as one with many. Steps, grain boundaries, dirt, later reactions, the precursor's decomposition in the gas and the growth of nuclei are left out, so a ratio of first steps' rates isn't a film's selectivity. This method's transition states missed our check against measurements: r²SCAN+rVV10 put 18 of 19, mostly of small molecules on silicon and metals, lower against the gas than experiments do, and was off by 0.38 eV on average (76% of their mean size, or 3.7 decades in a rate at 250 °C), and rev-vdW-DF2 by 0.30 eV (59%). A second check judged r²SCAN+rVV10's mean errors by pass marks that we fixed beforehand. Its measurements are mostly of small molecules, and its desorptions mostly of weakly bound ones, near 200 K. The 55 free-energy barriers to desorption from metals were 22% off, mostly too high, which passes, but is no better than guessing one value for all (rev-vdW-DF2 was 30% off, mostly too low, and misses). Without Au and Ag r²SCAN+rVV10's error is 32%, which would miss. The 31 on bare oxides and graphite were 18% off, which passes (rev-vdW-DF2 was 29% off, and misses). The 20 prefactors of desorption were 1.5 decades off, mostly too high, which only just passes, but is no better than guessing one value for all. The 16 free-energy barriers to a first reaction on metals were 26% off, mostly too low, which misses (rev-vdW-DF2 was 26% off, mostly too low, and misses). The 14 free-energy barriers to a layer's decomposition on metals were 51% off, mostly too high, which misses, and is no better than guessing one value for all (rev-vdW-DF2 was 50% off, and misses). The worst was four times too high, in a perfect layer that left its fragments no free site, and 3 more layers gave no value. The 10 chances that a precursor reacts at a collision were 4.2 decades off, too high in 8, which misses, and is no better than guessing one value for all (rev-vdW-DF2 was 4.0 decades off, too high in 8, and misses). About half of those references are our estimates from the dose that saturates a face, whereas the calculation is for its best site. The 12 chances that H₂ or CH₄ reacts at a collision with a metal were 1.6 decades off, too high in 12, which passes (rev-vdW-DF2 was 1.0 decades off, too high in 10, and passes). The 43 full layers' densities were 27% off, which misses. On metals the outcome was right for 42 of 43 molecules that react on heating, and 18 of 27 that leave whole, which misses. Another 5 of its slowest cases hadn't ended. No rate was checked for a precursor of Mo, Ru or Hf, on a native oxide, or for any precursor on a layer. The SiO₂ slab isn't in its lowest form. The values here count from the slab as it was prepared, unless they say otherwise.", "definitions": "Energies are electronic ones, in eV, with no zero-point term. A binding energy, a top and a reaction energy count from the surface and the molecule apart, and are negative where they lie lower. A reaction's top is its highest saddle, or what stands in for one, and its products may lie higher still. Its barrier is that top above the whole molecule's bound state, as it's given. No barrier was searched between that state and the gas or a path's start, so the desorption barrier is taken as the binding's size. A reaction's values are those of the site where its path was followed, and its product may lie lower at another. A table of the fastest reaction's rates takes each method's own fastest at each temperature. But on a layer each reaction's way in from the gas was followed too, and gives the top where it's the harder step. A layer's loss counts from the intact layer, with any co-reactant apart. It's that of one of the better-held molecules, so a weaker one may go sooner, and the last ones later. A method that has no value for it is given r²SCAN+rVV10's in the fates. Those and the uptakes are a freshly dosed layer's, before any co-reactant. A star marks what is bound to the surface, and ·H a molecule or ligand that has taken up a hydrogen.", "rates": {"about": "Rates are by transition-state theory, from each named method's energies on r²SCAN+rVV10's structures, with a value for each temperature. The spread is the range of the methods' logarithms. rev-vdW-DF2 and optB88-vdW are close kin, so their agreement shows little. Gases are ideal, with their translation, rigid rotation, symmetry number and spin. Calculated vibrations are r²SCAN+rVV10's harmonic ones, of the whole molecule and of the surface's light atoms that it engages. A small imaginary one counts as real, and any under 50 cm⁻¹ is raised to that. Estimated vibrations come from a rule of ours, which turns a gas's rigid motions into soft vibrations and is fitted to calculated ones, so their prefactors are only typical ones. On 919 calculated states, most of them outside that fit, it misses the free energy's thermal part by 12% on average (about 13-fold in a rate at 280 °C), and by far more with bulky ligands, so it's shifted to match a like calculated state where there is one. For a bulky precursor that is bonded or reacting on an insulator's layer, that shift instead comes from fits of ours to how tightly its structure is held, made on about 4,000 calculated states. With each face left out in turn, they miss those states' thermal part by 5% on average (about threefold in a rate at 250 °C). They're less sure in the most crowded states, and at a top that is no saddle. On a conductor's layer the same fits are used, and are less sure, since they were made on insulators. They're corrected there by half of their mean miss on the clean face, for that precursor or else for others. Every site is taken to cover 0.2 nm², to match the calculated one, to ignore its neighbours and to trap each molecule that strikes it while it's empty. Desorption follows from that by detailed balance. “At once” marks a constant over kT/h, about 10¹³ s⁻¹, where this theory fails and no spread is given. A reaction's rate is how fast an unreacted site is converted for good, if that were its only reaction. A product can fall back until its by-product leaves, or until a further step uses it up, which is assumed to take a second. Only the time that a site spends unreacted is counted, so a rate can exceed that step's. A layer's group that leaves as a molecule counts as lost only once it's in the gas. An H atom that splits off an arriving molecule on a metal is assumed not to return. The rate includes the wait for a molecule, so it can't exceed the collisions, and methods that all reach that limit may still differ on the barrier. Tunnelling, other conformers and a weakly bound molecule's free gliding are left out, so the spread isn't the whole error. These are single steps on an ideal face, and not rates of growth.", "celsius": [150, 250, 350], "pressures_Pa": {"precursor": 10, "inhibitor": 100, "co-reactant": 100}}, "surfaces": {"Ru(0001)": {"is": "bare Ru(0001)", "work_function_eV": {"r²SCAN+rVV10": 5.15}}, "SiO₂": {"is": "amorphous SiO₂ with 4.1 OH per nm²", "note": "This is one patch of 1.5 nm² of one glass, whose sites differ from each other and from other patches'. It has strained small rings, and hollows about 5 Å deep.", "slab's_band_edges_from_the_vacuum_eV": {"r²SCAN+rVV10": {"highest_filled": -8.15, "lowest_empty": -1.93}, "HSE06-D3(BJ)": {"highest_filled": -9.09, "lowest_empty": -1.75}}}}, "precursor_on_the_clean_surfaces": {"Ru(0001)": {"cell": "1.01 nm², 64 atoms before the gas, 3×3 k-points and 510 eV", "doubts": ["Some of these results are doubtful; see the notes after them."], "whole_molecule": {"held_by": "3 bonds between its Ni and the face's Ru and 8 bonds between its C and the face's Ru", "shortest_distances_Å": {"its Ni to the face's Ru": 2.39, "its C to the face's Ru": 2.12}, "its_most_stretched_bond": "Ni–C, by 98%", "bader_charge_of_the_bound_molecule_e": -0.76, "binding_energy_eV": {"r²SCAN+rVV10": -3.96, "rev-vdW-DF2": -3.86, "optB88-vdW": -3.54, "spread": "0.42 eV (11%)"}, "vibrations": "calculated", "desorption": {"log10_prefactor_per_second_at_250_C": 18.6, "log10_rate_constant_per_second": {"r²SCAN+rVV10": [-29.5, -20.2, -14.0], "rev-vdW-DF2": [-28.2, -19.2, -13.2], "optB88-vdW": [-24.5, -16.2, -10.6], "spread": [5.0, 4.0, 3.4]}}}, "fastest_reaction_by_r²SCAN+rVV10_at_250_C": {"equation": "NiCp₂ → C₁₀H₉Ni* + H*, by C–H scission", "doubts": ["Some of these results are doubtful; see the notes after them."], "sort": "scission of one of its C–H bonds", "lengths_at_its_top_Å": {"C–H, parting": 1.55}, "bader_charge_of_the_gas's_atoms_at_its_end_e": -1.27, "reaction_energy_eV": {"r²SCAN+rVV10": -4.43, "rev-vdW-DF2": -4.29, "optB88-vdW": -3.88, "spread": "0.55 eV (12%)"}, "vibrations": "calculated", "log10_prefactor_per_second_at_250_C": 12.2, "notes_on_the_results": {"doubts": ["On its path the molecule comes near its periodic image, so the values include that contact.", "Its reaction energy is that of a lower form of the product, to which no way was calculated."]}}, "other_reactions": [{"equation": "NiCp₂ → Ni(C₅H₅)* + C₅H₅*", "doubts": ["Some of these results are doubtful; see the notes after them."], "r²SCAN+rVV10": {"reaction_energy_eV": -4.19}, "notes_on_the_results": {"doubts": ["At 250 °C its product mostly falls back.", "One of its bonds parts where no saddle was located, so its saddle is that of another stage.", "On its path the molecule comes near its periodic image, so the values include that contact.", "Its reaction energy is that of a lower form of the product, to which no way was calculated."]}}], "notes_on_the_results": {"doubts": ["The bound molecule comes within 2.0 Å of its periodic image, so its energy includes that contact.", "The bound molecule has a bond far longer than in the gas (Ni–C, by 98%), so it's only loosely called whole. Its binding, and the barriers that count from it, are those of a molecule that has already opened or partly come apart."]}}, "SiO₂": {"cell": "1.45 nm², 101 atoms before the gas, 1×1 k-points and 540 eV", "whole_molecule": {"held_by": "no bond or hydrogen bond, going by distances", "shortest_distances_Å": {"its C to the face's H": 2.17}, "bader_charge_of_the_bound_molecule_e": 0.06, "binding_energy_eV": {"r²SCAN+rVV10": -0.85, "rev-vdW-DF2": -0.77, "optB88-vdW": -1.04, "HSE06-D3(BJ)": -0.94, "ωB97M-V": -0.88, "spread": "0.27 eV (32%)"}, "vibrations": "calculated", "desorption": {"log10_prefactor_per_second_at_250_C": 16.3, "log10_rate_constant_per_second": {"r²SCAN+rVV10": [7.5, 9.2, 10.3], "rev-vdW-DF2": [8.5, 10.0, 11.0], "optB88-vdW": [5.3, 7.4, 8.8], "HSE06-D3(BJ)": [6.5, 8.4, 9.7], "ωB97M-V": [7.2, 8.9, 10.1], "spread": [3.2, 2.6, 2.2]}}}, "fastest_reaction_by_r²SCAN+rVV10_at_250_C": {"equation": "O–H* + NiCp₂ → O–Ni(C₅H₅)* + CpH", "sort": "exchange of its C₅H₅ with the face's O–H", "lengths_at_its_top_Å": {"O–H, parting": 1.32, "H–C, forming": 1.31, "Ni–O, forming": 1.97}, "reaction_energy_with_the_by_product_in_the_gas_eV": {"r²SCAN+rVV10": 0.47, "rev-vdW-DF2": 0.4, "optB88-vdW": 0.2, "HSE06-D3(BJ)": 0.28, "spread": "0.27 eV (57%)"}, "the_same_with_the_product_settled_to_a_lower_form_which_the_rates_do_not_use_eV": {"r²SCAN+rVV10": 0.27, "rev-vdW-DF2": 0.2, "optB88-vdW": -0.03, "HSE06-D3(BJ)": 0.05, "spread": "0.30 eV (111%)"}, "desorption_barrier_of_the_by_product_eV": {"r²SCAN+rVV10": 0.8, "rev-vdW-DF2": 0.71, "optB88-vdW": 0.88, "HSE06-D3(BJ)": 0.71, "spread": "0.17 eV (21%)"}, "vibrations": "calculated", "log10_prefactor_per_second_at_250_C": 12.4}}}, "inhibitor_on_the_clean_surfaces": {"Ru(0001)": {"cell": "1.01 nm², 64 atoms before the gas, 3×3 k-points and 510 eV", "whole_molecule": {"held_by": "1 bond between its N and the face's Ru", "shortest_distances_Å": {"its N to the face's Ru": 2.35}, "its_most_stretched_bond": "Si–N, by 5%", "bader_charge_of_the_bound_molecule_e": 0.03, "binding_energy_eV": {"r²SCAN+rVV10": -1.45, "rev-vdW-DF2": -1.1, "optB88-vdW": -1.15, "spread": "0.35 eV (24%)"}, "vibrations": "calculated", "desorption": {"log10_prefactor_per_second_at_250_C": 18.7, "log10_rate_constant_per_second": {"r²SCAN+rVV10": [1.7, 5.0, 7.2], "rev-vdW-DF2": [5.9, 8.4, 10.0], "optB88-vdW": [5.3, 7.9, 9.6], "spread": [4.2, 3.4, 2.8]}}}, "fastest_reaction_by_r²SCAN+rVV10_at_250_C": {"equation": "SiMe₃(NMe₂) → C₅H₁₄NSi* + H*, by C–H scission", "doubts": ["Some of these results are doubtful; see the notes after them."], "sort": "scission of one of its C–H bonds", "lengths_at_its_top_Å": {"C–H, parting": 1.45}, "bader_charge_of_the_gas's_atoms_at_its_end_e": -0.6, "reaction_energy_eV": {"r²SCAN+rVV10": -2.25, "rev-vdW-DF2": -1.81, "optB88-vdW": -1.68, "spread": "0.57 eV (25%)"}, "vibrations": "calculated", "log10_prefactor_per_second_at_250_C": 12.0, "notes_on_the_results": {"doubts": ["Its reaction energy is that of a lower form of the product, to which no way was calculated."]}}, "other_reactions": [{"equation": "SiMe₃(NMe₂) → SiMe₃* + NMe₂*", "doubts": ["Some of these results are doubtful; see the notes after them."], "r²SCAN+rVV10": {"reaction_energy_eV": -2.14}, "notes_on_the_results": {"doubts": ["No path was found.", "On its path the molecule comes near its periodic image, so the values include that contact.", "Its reaction energy is that of a lower form of the product, to which no way was calculated."]}}]}, "SiO₂": {"cell": "1.45 nm², 101 atoms before the gas, 1×1 k-points and 540 eV", "whole_molecule": {"held_by": "1 hydrogen bond between its N and the face's H", "shortest_distances_Å": {"its N to the face's H": 1.61}, "its_most_stretched_bond": "Si–N, by 3%", "bader_charge_of_the_bound_molecule_e": 0.12, "binding_energy_eV": {"r²SCAN+rVV10": -1.08, "rev-vdW-DF2": -1.06, "optB88-vdW": -1.3, "HSE06-D3(BJ)": -1.18, "ωB97M-V": -1.06, "spread": "0.24 eV (22%)"}, "vibrations": "calculated", "desorption": {"log10_prefactor_per_second_at_250_C": 18.4, "log10_rate_constant_per_second": {"r²SCAN+rVV10": [6.5, 8.8, 10.3], "rev-vdW-DF2": [6.8, 9.0, 10.5], "optB88-vdW": [4.0, 6.7, 8.6], "HSE06-D3(BJ)": [5.4, 7.9, 9.6], "ωB97M-V": [6.9, 9.1, 10.6], "spread": [2.9, 2.4, 2.0]}}}, "fastest_reaction_by_r²SCAN+rVV10_at_250_C": {"equation": "O–H* + SiMe₃(NMe₂) → O–SiMe₃* + HNMe₂", "doubts": ["Some of these results are doubtful; see the notes after them."], "sort": "exchange of its NMe₂ with the face's O–H", "lengths_at_its_top_Å": {"O–H, parting": 2.16, "H–N, forming": 1.02, "Si–O, forming": 1.93}, "reaction_energy_with_the_by_product_in_the_gas_eV": {"r²SCAN+rVV10": -0.99, "rev-vdW-DF2": -0.92, "optB88-vdW": -1.02, "HSE06-D3(BJ)": -1.01, "ωB97M-V": -1.0, "spread": "0.10 eV (10%)"}, "desorption_barrier_of_the_by_product_eV": {"r²SCAN+rVV10": 0.51, "rev-vdW-DF2": 0.47, "optB88-vdW": 0.66, "HSE06-D3(BJ)": 0.54, "ωB97M-V": 0.54, "spread": "0.19 eV (37%)"}, "vibrations": "calculated", "log10_prefactor_per_second_at_250_C": 12.1, "notes_on_the_results": {"doubts": ["An approximate top stands in for its transition state, so its rate is rough.", "Its top is a saddle that a separate search of ours found, and wasn't converged again here."]}}}}, "inhibitor_layers": {"Ru(0001)": {"form": "a layer of SiC₅H₁₄N from SiMe₃(NMe₂), held by C–Ru and N–Ru bonds (SiMe₃(NMe₂) → SiC₅H₁₄N* + ½ H₂)", "molecules_in_the_cell": 3, "molecules_per_nm2": 1.9, "height_Å": 5.4, "bonds_to_the_face": {"C–Ru": {"for_each_molecule": 3.0, "mean_Å": 2.33}, "N–Ru": {"for_each_molecule": 1.0, "mean_Å": 2.34}}, "share_of_the_face_hidden_from_above": 0.8, "widest_opening_from_above_Å": 1.8, "widest_opening_with_one_missing_Å": 7.6, "energy_of_adding_the_first_eV": {"r²SCAN+rVV10": -1.65, "rev-vdW-DF2": -1.35, "optB88-vdW": -1.29, "spread": "0.36 eV (22%)"}, "loss_by_heat": {"equation": "C₅H₁₄NSi* → CH₂* + C₄H₁₂NSi*", "doubts": ["Only the scission of one of each molecule's Si–C bonds was searched. Its other bonds may part far sooner.", "Some of these results are doubtful; see the notes after them."], "reaction_energy_eV": {"r²SCAN+rVV10": -0.73, "rev-vdW-DF2": -0.68, "optB88-vdW": -0.59, "spread": "0.14 eV (19%)"}, "vibrations": "calculated and estimated", "log10_rate_of_crossing_its_top_per_molecule_per_second": {"r²SCAN+rVV10": [10.1, 10.6, 11.0], "rev-vdW-DF2": [10.3, 10.8, 11.1], "optB88-vdW": [9.4, 10.1, 10.5], "spread": [0.9, 0.7, 0.6]}, "notes_on_the_results": {"doubts": ["By r²SCAN+rVV10 at 250 °C its product mostly falls back, so its rate of crossing is an upper limit on its decomposing by this path.", "Another proposed path, which might be lower, came to nothing in DFT.", "In C₅H₁₄NSi* → CH₂* + C₄H₁₂NSi* nothing was followed to the gas. Its products were reached by no joined path, and may still lie far above their lowest places. So the molecule may decompose nearly as fast as it crosses that top.", "Its reaction energy is that of a lower form of the product, to which no way was calculated."]}}, "loss_by_H₂": {"equation": "C₅H₁₄NSi* + H₂ → SiMe₃(NMe₂) + H*", "doubts": ["Some of these results are doubtful; see the notes after them."], "reaction_energy_with_the_by_product_in_the_gas_eV": {"r²SCAN+rVV10": 0.61, "rev-vdW-DF2": 0.45, "optB88-vdW": 0.54, "spread": "0.16 eV (26%)"}, "vibrations": "calculated", "log10_rate_per_molecule_per_second": {"r²SCAN+rVV10": [-1.6, 2.5, 4.5], "rev-vdW-DF2": [1.6, 3.6, 3.9], "optB88-vdW": [2.0, 3.4, 3.5], "spread": [3.6, 1.1, 1.0]}, "notes_on_the_results": {"doubts": ["Its path passes through a minimum at -1.14 eV in r²SCAN+rVV10, and its rate includes the wait there, with another state's vibrations standing in for that minimum's.", "This is of H₂'s binding. The face has rearranged under the bound molecule, in that 2 of its Ru–C and 1 of its Ru–H bonds parted. The binding includes that, and no barrier to it was searched for.", "This is of H₂'s binding. The bound molecule has a bond far longer than in the gas (H–H, by 31%), so it's only loosely called whole.", "The layer is crowded, in that its weakest molecule gains 0.4 eV less than a lone one in r²SCAN+rVV10. Any one molecule's loss can relieve that, so a fast loss may only thin the layer."]}}}, "SiO₂": {"form": "a layer of SiC₃H₉ from SiMe₃(NMe₂), held by Si–O bonds, in place of some of the face's H (SiMe₃(NMe₂) + H* → SiC₃H₉* + C₂H₇N)", "molecules_in_the_cell": 4, "molecules_per_nm2": 2.8, "height_Å": 3.1, "bonds_to_the_face": {"Si–O": {"for_each_molecule": 1.0, "mean_Å": 1.67}}, "share_of_the_face_hidden_from_above": 0.79, "widest_opening_from_above_Å": 3.2, "widest_opening_with_one_missing_Å": 5.1, "face's_protons_left_in_the_cell": {"O–H": 2}, "energy_of_adding_the_first_eV": {"r²SCAN+rVV10": -1.06, "rev-vdW-DF2": -0.97, "optB88-vdW": -1.11, "HSE06-D3(BJ)": -1.12, "ωB97M-V": -1.06, "spread": "0.15 eV (14%)"}, "loss_by_heat": {"equation": "C₃H₉OSi* + H* → C₃H₁₀OSi", "doubts": ["Some of these results are doubtful; see the notes after them."], "reaction_energy_with_the_by_product_in_the_gas_eV": {"r²SCAN+rVV10": 2.16, "rev-vdW-DF2": 1.95, "optB88-vdW": 2.21, "HSE06-D3(BJ)": 2.31, "ωB97M-V": 2.17, "spread": "0.36 eV (17%)"}, "vibrations": "calculated and estimated", "log10_rate_per_molecule_per_second": {"r²SCAN+rVV10": [-5.6, -1.4, 1.1], "rev-vdW-DF2": [-3.7, -0.4, 1.9], "optB88-vdW": [-6.0, -1.5, 1.2], "HSE06-D3(BJ)": [-7.2, -2.5, 0.2], "ωB97M-V": [-5.7, -1.7, 0.8], "spread": [3.5, 2.1, 1.7]}, "notes_on_the_results": {"doubts": ["Its top has no imaginary vibration among the atoms that were moved, so it's very flat, or needs more of the face to move.", "A path with a saddle 0.28 eV lower was passed over, for its poorer product or its other stages.", "The step C₃H₉OSi* + H* → C₃H₁₀OSi uses up a cell's 2 remaining acidic H, so by itself it can take at most 2 of its 4 molecules, and only thins the layer.", "The layer is crowded, in that its weakest molecule gains 0.4 eV less than a lone one in r²SCAN+rVV10. Any one molecule's loss can relieve that, so a fast loss may only thin the layer."]}}, "loss_by_H₂": {"equation": "C₃H₉Si* + H₂ → C₃H₁₀Si + H*", "doubts": ["Some of these results are doubtful; see the notes after them."], "reaction_energy_with_the_by_product_in_the_gas_eV": {"rev-vdW-DF2": 1.13, "optB88-vdW": 1.4, "HSE06-D3(BJ)": 1.21, "ωB97M-V": 1.29}, "vibrations": "calculated", "log10_rate_per_molecule_per_second": {"rev-vdW-DF2": [-24.9, -19.4, -15.7], "optB88-vdW": [-25.6, -20.0, -16.1], "HSE06-D3(BJ)": [-25.7, -16.2], "ωB97M-V": [-27.4, -21.4, -17.4]}, "notes_on_the_results": {"doubts": ["The layer is crowded, in that its weakest molecule gains 0.4 eV less than a lone one in r²SCAN+rVV10. Any one molecule's loss can relieve that, so a fast loss may only thin the layer."]}}}}, "precursor_on_a_full_layer": {"Ru(0001)": {"note": "These take the layer as given, though r²SCAN+rVV10 doesn't show it to stay at 150 or 250 or 350 °C.", "cell": "1.57 nm², with 163 atoms in the slab and its layer, 2×2 k-points and a cutoff of 510 eV", "whole_molecule": {"held_by": "no bond or hydrogen bond, going by distances", "shortest_distances_Å": {"its C to an inhibitor's H": 2.78}, "height_of_its_Ni_above_the_undisturbed_layer's_highest_heavy_atom_Å": 2.5, "bader_charge_of_the_bound_molecule_e": 0.0, "binding_energy_eV": {"r²SCAN+rVV10": -0.52, "rev-vdW-DF2": -0.43, "optB88-vdW": -0.61, "spread": "0.18 eV (35%)"}, "vibrations": "estimated", "desorption": {"log10_prefactor_per_second_at_250_C": 16.7, "log10_rate_constant_per_second": {"r²SCAN+rVV10": [11.8, 12.8, "at once"], "rev-vdW-DF2": [12.8, "at once", "at once"], "optB88-vdW": [10.7, 11.9, 12.6], "spread": [2.1, null, null]}}}}, "SiO₂": {"note": "These take the layer as given, though r²SCAN+rVV10 doesn't show it to stay at 350 °C.", "cell": "1.45 nm², with 149 atoms in the slab and its layer, 1×1 k-points and a cutoff of 540 eV", "whole_molecule": {"held_by": "no bond or hydrogen bond, going by distances", "shortest_distances_Å": {"its H to the face's O": 2.51}, "height_of_its_Ni_above_the_undisturbed_layer's_highest_heavy_atom_Å": 1.6, "bader_charge_of_the_bound_molecule_e": 0.01, "binding_energy_eV": {"r²SCAN+rVV10": -0.55, "rev-vdW-DF2": -0.48, "optB88-vdW": -0.75, "HSE06-D3(BJ)": -0.58, "spread": "0.27 eV (49%)"}, "vibrations": "estimated", "desorption": {"log10_prefactor_per_second_at_250_C": 16.2, "log10_rate_constant_per_second": {"r²SCAN+rVV10": [11.0, 12.0, 12.7], "rev-vdW-DF2": [11.8, 12.7, "at once"], "optB88-vdW": [8.6, 10.1, 11.1], "HSE06-D3(BJ)": [10.6, 11.7, 12.4], "spread": [3.2, 2.6, null]}}}, "fastest_reaction_by_r²SCAN+rVV10_at_250_C": {"equation": "O–H* + NiCp₂ → O–Ni(C₅H₅)* + CpH", "sort": "exchange of its C₅H₅ with the face's O–H", "lengths_at_its_top_Å": {"O–H, parting": 1.25, "H–C, forming": 1.39, "Ni–O, forming": 2.09}, "reaction_energy_with_the_by_product_in_the_gas_eV": {"r²SCAN+rVV10": 1.16, "rev-vdW-DF2": 1.26, "optB88-vdW": 0.97, "HSE06-D3(BJ)": 1.09, "spread": "0.29 eV (25%)"}, "desorption_barrier_of_the_by_product_eV": "The products lie under 0.1 eV higher apart than where the path ended, which may be a strained state.", "vibrations": "estimated", "log10_prefactor_per_second_at_250_C": 10.3}, "other_reactions": [{"equation": "O–[C₃H₉Si]* + NiCp₂ → O–Ni(C₅H₅)* + [C₃H₉Si]C₅H₅, where the inhibitor's group is in square brackets", "r²SCAN+rVV10": {"reaction_energy_with_the_by_product_in_the_gas_eV": 1.83}}]}}, "precursor_on_a_layer_with_one_molecule_missing": {"Ru(0001)": {"note": "These take the layer as given, though r²SCAN+rVV10 doesn't show it to stay at 150 or 250 or 350 °C.", "cell": "1.57 nm², with 142 atoms in the slab and its layer, 2×2 k-points and a cutoff of 510 eV", "not_searched": ["No further reaction was searched, since in the learned potential the precursor reacts freely with the face itself."], "whole_molecule": {"held_by": "bonding of its Ni to the face's Ru and bonding of its C to the face's Ru", "shortest_distances_Å": {"its C to the face's Ru": 2.16, "its Ni to the face's Ru": 2.38}, "height_of_its_Ni_above_the_undisturbed_layer's_highest_heavy_atom_Å": -2.7, "bader_charge_of_the_bound_molecule_e": -0.98, "binding_energy_eV": {"r²SCAN+rVV10": -3.59, "rev-vdW-DF2": -3.53, "optB88-vdW": -3.26, "spread": "0.33 eV (9%)"}, "vibrations": "estimated", "desorption": {"log10_prefactor_per_second_at_250_C": 19.6, "log10_rate_constant_per_second": {"r²SCAN+rVV10": [-23.1, -14.9, -9.4], "rev-vdW-DF2": [-22.4, -14.3, -8.9], "optB88-vdW": [-19.2, -11.8, -6.8], "spread": [3.9, 3.1, 2.6]}}}, "fastest_reaction_by_r²SCAN+rVV10_at_250_C": {"equation": "NiCp₂ → C₁₀H₉Ni* + H*, by C–H scission", "sort": "scission of one of its C–H bonds", "lengths_at_its_top_Å": {"C–H, parting": 1.57}, "reaction_energy_eV": {"r²SCAN+rVV10": -3.95, "rev-vdW-DF2": -3.85, "optB88-vdW": -3.56, "spread": "0.39 eV (10%)"}, "vibrations": "estimated", "log10_prefactor_per_second_at_250_C": 13.4, "notes_on_the_results": {"doubts": ["Its own way in had a hump, which isn't counted, since in the learned potential another pose gets to the face more easily. No path between the two was searched."]}}}, "SiO₂": {"note": "These take the layer as given, though r²SCAN+rVV10 doesn't show it to stay at 350 °C.", "cell": "1.45 nm², with 137 atoms in the slab and its layer, 1×1 k-points and a cutoff of 540 eV", "whole_molecule": {"held_by": "no bond or hydrogen bond, going by distances", "shortest_distances_Å": {"its C to an inhibitor's H": 2.62}, "height_of_its_Ni_above_the_undisturbed_layer's_highest_heavy_atom_Å": 1.0, "bader_charge_of_the_bound_molecule_e": 0.02, "binding_energy_eV": {"r²SCAN+rVV10": -0.69, "rev-vdW-DF2": -0.63, "optB88-vdW": -0.9, "HSE06-D3(BJ)": -0.76, "ωB97M-V": -0.77, "spread": "0.27 eV (39%)"}, "vibrations": "estimated", "desorption": {"log10_prefactor_per_second_at_250_C": 16.2, "log10_rate_constant_per_second": {"r²SCAN+rVV10": [9.4, 10.7, 11.6], "rev-vdW-DF2": [10.0, 11.2, 12.0], "optB88-vdW": [6.8, 8.6, 9.8], "HSE06-D3(BJ)": [8.5, 10.0, 11.0], "ωB97M-V": [8.4, 9.9, 10.9], "spread": [3.2, 2.6, 2.2]}}}, "fastest_reaction_by_r²SCAN+rVV10_at_250_C": {"equation": "O–H* + NiCp₂ → O–Ni(C₅H₅)* + CpH", "sort": "exchange of its C₅H₅ with the face's O–H", "lengths_at_its_top_Å": {"O–H, parting": 1.35, "H–C, forming": 1.31, "Ni–O, forming": 2.03}, "reaction_energy_with_the_by_product_in_the_gas_eV": {"r²SCAN+rVV10": 0.69, "rev-vdW-DF2": 0.74, "optB88-vdW": 0.48, "HSE06-D3(BJ)": 0.63, "ωB97M-V": 0.5, "spread": "0.26 eV (38%)"}, "desorption_barrier_of_the_by_product_eV": {"r²SCAN+rVV10": 0.94, "rev-vdW-DF2": 1.05, "optB88-vdW": 1.2, "HSE06-D3(BJ)": 0.4, "ωB97M-V": 0.53, "spread": "0.80 eV (85%)"}, "vibrations": "calculated and estimated", "log10_prefactor_per_second_at_250_C": 11.7}, "other_reactions": [{"equation": "O–[C₃H₉Si]* + NiCp₂ → O–Ni(C₅H₅)* + [C₃H₉Si]C₅H₅, where the inhibitor's group is in square brackets", "doubts": ["Its way in between the inhibitors wasn't followed all the way from the gas, and may have a higher point.", "Some of these results are doubtful; see the notes after them."], "r²SCAN+rVV10": {"reaction_energy_with_the_by_product_in_the_gas_eV": 1.85}, "notes_on_the_results": {"doubts": ["Its saddle wasn't followed down to the reactants and the products.", "Other bonds changed too, or an inhibitor was pushed up, and the energies include that."]}}]}}, "comparison": {"about": "These are calculated steps on ideal slabs, and no forecast of whether or where a film grows, even where the methods agree. A rule that we built on such steps called 22 of 50 published cases of selective deposition rightly (44%), where always saying “no selectivity” gets 25. What follows comes from the same states as the rates above. The precursor's uptake is how often an empty site gains it for at least a second. Where the bound molecule stays that long, every collision is assumed to count, less any that a calculated saddle before that state turns back. Otherwise it's the collisions times the chance of its likeliest reaction that leaves its central atom there. It has a range where a product can fall back or carry that atom off, or where the whole molecule, if it ignored its neighbours, would fill most sites but leaves within a second, as the further step that uses that state up takes a second or no time. Where r²SCAN+rVV10 has a by-product leave within that second, its calculated exit is the further step, and gives no range. By our own criterion the inhibitor stays where a lone molecule takes the layer's form within 100 s at 100 Pa, and then can't return to the gas within a second. A form that loses an H to a metal, or an acidic one to a bare metallic nitride's N or a metal's adsorbed O (whose hop to the metal is assumed), stays instead unless it's over 0.2 eV uphill in free energy, with that H adsorbed or gone as H₂ at 0.1 Pa, and always where we lack the H's energy. The layer is then taken to be complete, unless heat removes one of its molecules, or takes one over the top of a scission on a metal (other than a β hydrogen's), within a second, which may only thin it, and the precursor then has no rate. Nor has it where a form that wouldn't last crosses such a top, or loses one of two fragments other than H, sooner than it returns to the gas. Otherwise, where no form stays the surface is taken to be clean, though a few molecules may still break there, and where only another form does, whose layer wasn't calculated, the precursor has no rate. A layer is full by our own cut-off on what a further molecule gains, and a missing molecule's site is as it was before the inhibitor came. Further bonds, cross-links and reactions of a molecule's leftover ligands are left out, and only a few sorts of loss were searched. A form that has given off a by-product is assumed not to return, though on a hydroxylated oxide it might, by taking a neighbouring OH's proton.", "the_inhibitor's_fate": {"Ru(0001)": {"note": "These leave out a possible way of decomposing, which wasn't searched.", "r²SCAN+rVV10": ["thins or decomposes", "thins or decomposes", "thins or decomposes"], "rev-vdW-DF2": ["thins or decomposes", "thins or decomposes", "thins or decomposes"], "optB88-vdW": ["thins or decomposes", "thins or decomposes", "thins or decomposes"]}, "SiO₂": {"r²SCAN+rVV10": ["stays", "stays", "is thinned by heat"], "rev-vdW-DF2": ["stays", "stays", "is thinned by heat"], "optB88-vdW": ["stays", "stays", "is thinned by heat"], "HSE06-D3(BJ)": ["stays", "stays", "is thinned by heat"], "ωB97M-V": ["stays", "stays", "is thinned by heat"]}}, "log10_of_the_precursor's_uptake_on_Ru(0001)_over_that_on_SiO₂": {"without the inhibitor": {"r²SCAN+rVV10": [6.2, 5.8, 5.4], "rev-vdW-DF2": [7.0, 6.4, 6.0], "optB88-vdW": [3.7, 3.7, 3.7], "spread": [3.3, 2.7, 2.3]}}, "at_250_C": {"the inhibitor": "By r²SCAN+rVV10, on Ru(0001) the inhibitor thins or decomposes, and on SiO₂ it stays. On Ru(0001) heat breaks up a better-held molecule of the layer in very roughly 10^-11 s (C₅H₁₄NSi* → CH₂* + C₄H₁₂NSi*, -0.7 eV), though its fragments may rejoin. What that leaves can differ from the calculated gap. On Ru(0001) H₂ removes a better-held molecule of the layer in about 10^-3 s (C₅H₁₄NSi* + H₂ → SiMe₃(NMe₂) + H*, +0.6 eV), which may only thin it, as it's crowded. What that leaves can differ from the calculated gap. On SiO₂ the inhibitor's own barrier is rough, as its top is no saddle. On SiO₂ heat removes a better-held molecule of the layer in very roughly 10^1 s (C₃H₉OSi* + H* → C₃H₁₀OSi, +2.2 eV), but that uses up the acidic H, and so only thins it. What that leaves can differ from the calculated gap. On SiO₂ one more molecule would still lower the free energy, by about 0.5 eV. On SiO₂ our full layer is denser than most measured trimethylsilyl layers on silica, so a real one may block far less.", "without the inhibitor": "By r²SCAN+rVV10, on Ru(0001) the precursor binds by 4.0 eV and stays, and is assumed to be taken up at every collision, which is an upper limit, as any barrier on its way in is left out. On Ru(0001) its bound state already has a bond far longer than in the gas, and so is partly reacted. On SiO₂ the precursor is taken up by reacting (O–H* + NiCp₂ → O–Ni(C₅H₅)* + CpH), at about 10^-2 s⁻¹. Its calculated uptake is at least tenfold faster on Ru(0001) by all 3 methods. It's over 1 s⁻¹ on both by optB88-vdW."}}}